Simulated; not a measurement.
{"property": "capture of carriers at a defect's level", "host": "wurtzite AlN", "formula": "AlN", "space_group": "P6_3mc", "defect": "As on a site of Al", "symbol": "As_Al", "level": "(+1/0)", "series": ["Capture at the levels of As_Al in wurtzite AlN", "Capture at the (+1/0) level of As_Al in wurtzite AlN, alone and with a neighbouring defect", "Capture at the (+1/0) level of defects on a site of Al in wurtzite AlN", "Capture at the (+1/0) level of As on a cation's site, in several hosts"], "method": "Every value is calculated by DFT, and not measured, in our plane-wave PAW DFT code. Each is under its method's name: the screened hybrid HSE06; DD-r²SCAN, which is r²SCAN with a share of 1/ε∞ = 0.236 of unscreened exact exchange; the middle-range hybrid HISS; or plain r²SCAN, whose gap is too narrow. The cell has 160 sites, on r²SCAN's lattice, with one mean-value k-point and smooth cutoffs centred on 480 eV (HSE06 and HISS) and 510 eV (DD-r²SCAN and r²SCAN). Each charge's start came from a search of many sites, shapes and spins in r²SCAN and HSE06. HSE06 relaxed those starts. To find two states that a downhill path joins, one charge's structure is then given the other charge and relaxed. Each method relaxed both states at those spins, and followed each along the line through the minima, with closed shells kept unpolarised. Lower electronic states were searched for at both minima's structures, and not at the other points. The points take a looser SCF tolerance than the default, which moved a test's energy by under 0.2 meV. Where the carrier leaves its orbital on the defect, the difference of the two curves is extended as a straight line. Levels have Kumagai and Oba's correction (Phys. Rev. B 89, 195205), and count from that method's own band edges. The ions beyond the cell are added, as a second vibration that a point charge displaces, to the relaxation energies, Huang–Rhys factors, light, barriers and cross-sections. Cross-sections follow Alkauskas, Yan and Van de Walle (Phys. Rev. B 90, 075202), on each method's anharmonic curves. All take HSE06's electron–phonon coupling with the bands within 26 meV of the edge, uncorrected for the cell's charge, and a point charge's Sommerfeld factor at HSE06's harmonic mean mass. That analysis is by our own code. There is no spin–orbit coupling, dispersion term, vibrational entropy or narrowing of the gap by vibrations.", "lab_check": {"result": "This kind missed most of the marks that were set before it was compared with measurements. Only its levels passed. The figures are HSE06's, mostly for Si, Ge and GaN, and no gate oxide or silicon nitride was checked.", "levels": "Passed in HSE06 and DD-r²SCAN, and missed in the other two. 55 of 57 were found, and missed by 0.13 eV on average (10% of the gap), and by up to 0.67. DD-r²SCAN's missed by 0.13, HISS's by 0.18 and r²SCAN's by 0.28. Differences within a host missed by 0.14 eV, which is 90% of their mean size, though those over 0.2 eV had the right sign in 93% of pairs. The only three in oxides (Ga₂O₃ and ZnO) were all about 0.4 eV too shallow (34 to 71% of their depth). HSE06's gaps of GaN and AlN are 8% too narrow, and the other hybrids' 5 to 16% too wide. Oxides' gaps may be further off.", "relaxation_energies": "Missed. 20 were too large by 0.17 eV on average (53% of the measured mean), as an offset and not a factor, and the other hybrids' were larger still. In GaN about 0.07 eV of that comes from how the measured ones are defined. Changes within a host were good to 28%, and those over 0.1 eV had the right sign in 96% of pairs. Ten phonon energies were 37% too low, largely as they leave out the ions beyond the cell.", "light": "Missed. All 16 energies were too low, by 0.45 eV on average (17%; DD-r²SCAN's missed by 12% and HISS's by 11%) and by up to 1.3 in ZnO, though changes over 0.2 eV within a host all had the right sign. Ten widths in GaN were within 11% on average, but their order was unreliable.", "cross_sections": "Missed badly. 30 of 44 got a value. The 16 that release under three times their relaxation energy were off by a median factor of 10, and by up to 10⁵. The other 14 were off by a median factor of about 6,000, and by up to 10¹⁰ or more, nearly all too low, as were all 7 at attractive centres.", "barriers": "Missed. The cross-sections' own had a value for only 11, which missed by 0.02 eV on average, or as much as their size. Of the 16 classical barriers on the curves, 8 were under 0.1 eV, and the rest were 0.12 to 2.3 eV. So a high barrier or a small cross-section here doesn't show that the real capture is slow."}, "known_error": "A random sample, of 69 levels of 25 defects, was repeated in HSE06 in a cell about twice as large, at one k-point. In gaps over 2 eV the levels moved by 0.3% of the gap on average, the relaxation energies by 1.5% of their mean and the barriers by 5% of theirs. In narrower gaps those were 1.3%, 7% and 27%, the last mostly in a few cases. Cross-sections typically moved under twofold, but at worst by over 10⁵ (in Ge). By the later, fuller set of those repeats, about one in nine distances between the minima, and one in seven Huang–Rhys factors, moved by 10% or more. Searching 26 crossings in all coordinates changed their barriers by about 20% of their mean, and lowered 5 by over 0.1 eV. In a small cell, VASP's HSE06 repeated 172 sums of the two relaxation energies to 0.3% of their mean in the wider gaps, and to 0.5% in the narrower. In one more it ended in another electronic state, and was 55% higher. A barrier that rests on an extended curve is rough. Searching 47 defects again, with three times the random moves, found a state that was over 0.1 eV lower at 5 of their 154 stable charges (3%), all in oxides.", "definitions": "Q is the mass-weighted distance along the straight line from the higher charge's minimum (x = 0) to the lower's (x = 1). A charge's relaxation energy is its energy at the other's structure above its own minimum. Its phonon energy is from the cell's curvature along Q about that minimum, and its Huang–Rhys factor counts the phonons in its relaxation. A barrier on the curves is the least classical energy at which the two states meet, with the carrier at its band's edge. Tunnelling or a crossing off the line can make a real activation energy far lower, and a repulsive centre's field adds to it. Marcus's is (released − λ)²/4λ, for the mean relaxation energy λ, where the two are within twofold. A capture is inverted if it releases more than the final charge's relaxation energy. Light's energies are vertical ones, between the level and that band's edge. They're given where they lie in the gap and both charges keep the carrier on the defect, and don't show that it glows. A width is at half height, for a Gaussian. It takes one vibration along the line for all those in the cell, and so is narrower than they would give wherever soft and stiff ones both take part. A cross-section is for direct capture by many phonons alone, into one final structure, and is the coefficient over √(3kT/m), with the density-of-states mass. It leaves out capture through excited or hydrogen-like states, other vibrations, Auger capture and light, so a real one can be far larger. The carrier is taken to be in its band, though many oxides trap holes by themselves. A host's atom between the sites, with an empty site beside it, has sometimes just swung aside by about 1 Å, with its bonds whole. A small v is a vacancy.", "notes_with_values_in_HSE06_unless_they_name_another_method": ["Some of these results are doubtful; see the notes after them."], "band_gap_eV": {"HSE06": 5.59, "DD-r²SCAN": 6.65, "HISS": 6.62, "r²SCAN": 4.91}, "level_above_valence_band_eV": {"HSE06": 2.94, "DD-r²SCAN": 3.46, "HISS": 3.36, "r²SCAN": 2.43}, "distance_between_the_minima_u½Å": {"HSE06": 4.34, "DD-r²SCAN": 4.4, "HISS": 4.48, "r²SCAN": 4.18}, "longest_move_of_an_atom_Å": {"HSE06": 0.84, "DD-r²SCAN": 0.84, "HISS": 0.85, "r²SCAN": 0.81}, "part_of_each_relaxation_energy_from_ions_beyond_the_cell_eV": 0.2, "states": [{"charge": 1, "net_spin_μB": 1, "structure_in_HSE06": "One As lies on a 4-fold site of Al, with 4 N at 1.91 to 2.09 Å.", "relaxation_energy_eV": {"HSE06": 1.44, "DD-r²SCAN": 1.5, "HISS": 1.54, "r²SCAN": 1.37}, "phonon_energy_meV": {"HSE06": 44, "DD-r²SCAN": 49, "HISS": 51, "r²SCAN": 41}, "Huang_Rhys_factor": {"HSE06": 30.0, "DD-r²SCAN": 28.0, "HISS": 28.0, "r²SCAN": 31.0}}, {"charge": 0, "net_spin_μB": 0, "structure_in_HSE06": "Of the host's other atoms, these have drawn together: Al–N from 3.08 to 2.05 Å.", "relaxation_energy_eV": {"HSE06": 1.42, "DD-r²SCAN": 1.5, "HISS": 1.59, "r²SCAN": 1.29}, "phonon_energy_meV": {"HSE06": 47, "DD-r²SCAN": 50, "HISS": 52, "r²SCAN": 45}, "Huang_Rhys_factor": {"HSE06": 28.0, "DD-r²SCAN": 28.0, "HISS": 29.0, "r²SCAN": 26.0}}], "electron_capture": {"reaction": "As_Al(+1) + e⁻ → As_Al(0)", "centre": "attractive", "energy_released_eV": {"HSE06": 2.66, "DD-r²SCAN": 3.19, "HISS": 3.25, "r²SCAN": 2.47}, "barrier_on_the_curves_eV": {"DD-r²SCAN": "not found, as the level stops moving", "HISS": "not found, as the level stops moving"}, "Marcus's_barrier_eV": {"HSE06": 0.26, "DD-r²SCAN": 0.48, "HISS": 0.45, "r²SCAN": 0.24}, "emitted_light_eV": {"HSE06": 1.23, "DD-r²SCAN": 1.69, "HISS": 1.66, "r²SCAN": 1.18}, "its_width_at_0_K_eV": {"HSE06": 0.39, "DD-r²SCAN": 0.38, "HISS": 0.38, "r²SCAN": 0.4}, "absorbed_light_that_frees_the_carrier_eV": {"HSE06": 4.1, "DD-r²SCAN": 4.69, "HISS": 4.8, "r²SCAN": 3.84}, "doubts_on_the_cross_section": "With the coupling at As_Al(+1) instead, HSE06 gives 4.7e-21 cm². An attractive centre often captures much faster through its hydrogen-like states.", "direct_multiphonon_cross_section_at_300_K_cm²": {"HSE06": 7.1e-18, "r²SCAN": 2.2e-17}, "in_HSE06": {"coupling_eV_per_u½Å": 0.15, "coupling_taken_at": "As_Al(0)", "Sommerfeld_factor_at_300_K": 11.0, "coefficient_at_300_K_cm³_per_s": 1.5e-10, "cross_section_cm²": {"150 K": 1.1e-17, "450 K": 7.9e-18}, "its_activation_energy_near_300_K_eV": -0.01}}, "hole_capture": {"reaction": "As_Al(0) + h⁺ → As_Al(+1)", "centre": "neutral", "energy_released_eV": {"HSE06": 2.94, "DD-r²SCAN": 3.46, "HISS": 3.36, "r²SCAN": 2.43}, "Marcus's_barrier_eV": {"HSE06": 0.39, "DD-r²SCAN": 0.64, "HISS": 0.52, "r²SCAN": 0.23}, "emitted_light_eV": {"HSE06": 1.49, "DD-r²SCAN": 1.96, "HISS": 1.82, "r²SCAN": 1.06}, "its_width_at_0_K_eV": {"HSE06": 0.52, "DD-r²SCAN": 0.52, "HISS": 0.53, "r²SCAN": 0.51}, "absorbed_light_that_frees_the_carrier_eV": {"HSE06": 4.36, "DD-r²SCAN": 4.96, "HISS": 4.95, "r²SCAN": 3.73}, "doubts_on_the_cross_section": "With the coupling at As_Al(0) instead, HSE06 gives 4.9e-21 cm².", "direct_multiphonon_cross_section_at_300_K_cm²": {"HSE06": 1.2e-19, "DD-r²SCAN": 7.8e-23, "HISS": 9.9e-22, "r²SCAN": 2.9e-17}, "its_range_among_the_hybrids_in_decades": 3.2, "in_HSE06": {"coupling_eV_per_u½Å": 0.037, "coupling_taken_at": "As_Al(+1)", "Sommerfeld_factor_at_300_K": 1.0, "coefficient_at_300_K_cm³_per_s": 1.1e-12, "cross_section_cm²": {"150 K": 7.6e-20, "450 K": 2.8e-19}, "its_activation_energy_near_300_K_eV": 0.04}}, "agreement_between_methods": {"the_level_lies": {"in the gap's upper half": "HSE06, DD-r²SCAN and HISS", "in the gap's lower half": "r²SCAN"}, "the_lower_barrier_on_the_curves_is": {"the hole's": "HSE06 and r²SCAN"}, "the_electron's_capture_is": {"inverted": "HSE06, DD-r²SCAN, HISS and r²SCAN"}, "the_hole's_capture_is": {"inverted": "HSE06, DD-r²SCAN, HISS and r²SCAN"}, "range_of_λ_among_the_hybrids_as_percent_of_its_mean": 9}, "atoms_in_HSE06": {"orbital_that_takes_the_carrier": "By Löwdin's projections at x = 0.43 and one k-point, which can make like atoms differ, it has 26% on As1 (mostly s), 25% on N1 (mostly p), 13% on N4 (mostly p), 9% on N2 (mostly p) and 9% on N3 (mostly p), and 3% on the half of the atoms that is furthest from the defect.", "bonds_and_near_distances_that_change_most_Å_from_+1_to_0": ["Al3–N1 3.103 → 2.048", "As1–N1 1.915 → 2.696", "As1–N4 2.090 → 1.916", "Al3–N5 1.891 → 2.057", "Al1–N1 1.951 → 1.821", "Al2–N1 1.929 → 1.821"], "columns": "atom | place at x = 0, in Å from the defect's middle | move to x = 1, in Å | moments at x = 0 and 1, in μB | Bader charges likewise", "nearest_atoms": ["As1 | 0.00 0.00 0.00 | 0.00 0.00 0.05 | 0.21 0.00 | 1.70 1.39", "N1 | 0.00 0.03 1.91 | 0.00 -0.03 0.83 | 0.07 0.00 | -2.12 -2.44", "N2 | 1.58 0.95 -0.56 | -0.04 -0.06 -0.11 | 0.12 0.00 | -2.11 -2.15", "N3 | -1.58 0.95 -0.56 | 0.04 -0.06 -0.11 | 0.12 0.00 | -2.11 -2.15", "N4 | 0.00 -2.00 -0.62 | 0.00 0.22 -0.05 | 0.27 0.00 | -2.09 -2.15", "Al1 | 0.00 -1.82 2.52 | 0.00 0.01 0.14 | 0.00 0.00 | 2.48 2.48", "Al3 | 0.00 0.01 5.02 | 0.00 0.00 -0.22 | 0.00 0.00 | 2.48 2.50", "N5 | 0.00 0.00 6.91 | 0.00 0.00 -0.06 | 0.00 0.00 | -2.48 -2.47"]}, "curves_in_HSE06": {"columns": "x | Q in u½Å | the cell's energy in eV above its own minimum, of As_Al(+1) | of As_Al(0). Brackets mark a point that the curve leaves out, as one charge's electrons are changing their state there or before it, and a dash one that wasn't obtained.", "points": ["-0.51 | -2.23 | 2.670 | 4.259", "-0.41 | -1.79 | 1.446 | 3.002", "-0.29 | -1.28 | 0.613 | 2.114", "-0.25 | -1.06 | 0.389 | 1.858", "0.00 | 0.00 | 0.000 | 1.224", "0.14 | 0.62 | 0.059 | 1.062", "0.29 | 1.24 | 0.160 | 0.901", "0.43 | 1.86 | 0.260 | 0.702", "0.57 | 2.48 | 0.386 | 0.475", "0.71 | 3.10 | 0.574 | 0.252", "0.86 | 3.72 | 0.849 | 0.076", "1.00 | 4.34 | 1.245 | 0.000", "1.20 | 5.23 | 2.173 | 0.264", "1.29 | 5.62 | 2.823 | 0.646", "1.40 | 6.08 | 3.917 | 1.470", "1.49 | 6.48 | (5.293) | 2.684"]}, "host_crystal": {"primitive_cell_Å": ["3.1071 0.0000 0.0000", "-1.5536 2.6908 0.0000", "0.0000 0.0000 4.9789"], "supercell_matrix": [[-4, 0, 0], [1, -2, 2], [2, 5, 0]], "nearest_image_Å": 12.4, "means_over_directions_in_r²SCAN": {"optical_permittivity": 4.24, "static_permittivity": 8.23, "mean_longitudinal_optical_phonon_meV": 113}, "masses_of_one_band_and_valley_in_HSE06": {"electron": {"density_of_states": 0.3, "harmonic_mean": 0.3}, "hole": {"density_of_states": 1.6, "harmonic_mean": 0.64}}}, "notes_on_the_results": {"notes_with_values_in_HSE06_unless_they_name_another_method": ["As_Al(+1) is never the lowest charge (a negative U), by at least 0.33 eV: +2 and 0 are equal at 3.27 eV from the valence band's edge.", "In HSE06, DD-r²SCAN, HISS and r²SCAN an atom moves by over 0.6 Å, so one straight vibration describes the change only roughly.", "In DD-r²SCAN and HISS the level stops moving along the line before it reaches the conduction band. An excited state, which an extended curve may follow, or other motions could still take it there, so this doesn't show that electrons are captured slowly."]}, "run_times": ["HSE06 relaxation and search for lower electronic states in our DFT code, 3 runs (160 atoms): 17 to 36 s each on one H100.", "HSE06 in our DFT code: both charges' relaxations, the points of both curves, and the searches for lower electronic states (160 atoms): 138 s on one H100.", "HSE06 relaxation of the perfect supercell, and band edges in the primitive cell, in our DFT code (160 atoms): 16 s on one H200.", "HSE06 electron–phonon couplings with the band edges in our DFT code (160 atoms): 88 s on one H100.", "DD-r²SCAN in our DFT code: both charges' relaxations, the points of both curves, and the searches for lower electronic states (160 atoms): 201 s on one H100.", "DD-r²SCAN relaxation of the perfect supercell, and band edges in the primitive cell, in our DFT code (160 atoms): 17 s on one H200.", "HISS in our DFT code: both charges' relaxations, the points of both curves, and the searches for lower electronic states (160 atoms): 193 s on one H100.", "HISS relaxation of the perfect supercell, and band edges in the primitive cell, in our DFT code (160 atoms): 34 s on one H200.", "r²SCAN in our DFT code: both charges' relaxations, the points of both curves, and the searches for lower electronic states (160 atoms): 627 s on 32 vCPUs (AMD EPYC 9755).", "r²SCAN relaxation of the perfect supercell, and band edges in the primitive cell, in our DFT code (160 atoms): 12 s on one H200."]}